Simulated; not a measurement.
{"formula": "ScIrCuIn", "space_group": "F-43m", "property": "orbital make-up of the electronic states", "method": {"name": "r²SCAN, with Löwdin's projections of the states", "program": "our DFT code", "known_error": "In our tests on 61 crystals, our DFT code and VASP agreed within 0.05 eV on a centre and 1 point on a share nine times in ten, but another choice of orbitals often changes a share by 10 to 60% of itself, and typically moves a centre by 0.1 eV, or by 0.3 for an early metal's d and 0.7 for a metal's p."}, "notes": ["Our DFT code projects the states on free atoms' orbitals, made orthogonal by Löwdin's method, and our own script averages over energy, so counts and shares are approximate.", "A shell's centre is the mean energy of the middle 80% of its filled states, over all its element's atoms, and its marks are the means around their 10% and 90% points. Its count includes its share of the bonds, so a formally empty shell has one too.", "Energies are from the Fermi level, and states are counted down to −12 eV, or −17 for Sc 3d, In 5s and In 5p. A shell may have gaps between its marks, so its centre is a mean and needn't be a level. Weight in a distant band can pull a mark far out, and the centre too.", "Densities of states are of both spins, and are converged to about 5%, except beside narrow peaks and in dips. Those at the Fermi level are averaged over about 0.1 eV, so beside a steep edge they take in its tail.", "The rest of the states lies in shells that aren't named, such as most elements' outer s, or in no orbital, as between the atoms. Most metals' empty p shells aren't projected on, so their neighbours' counts and shares take in part of that weight.", "The d shell of Sc is wide enough to take in part of the neighbours' states, so its weight in the filled states and at the Fermi level can be too high.", "These states are calculated without spin–orbit coupling, which would split In 5p and Ir 5d."], "structure": {"cell": {"a": 6.423}, "sites": [["Sc", "4a", 0, 0, 0], ["Ir", "4c", 0.25, 0.25, 0.25], ["Cu", "4d", 0.75, 0.75, 0.75], ["In", "4b", 0.5, 0.5, 0.5]], "relaxed_in": "r²SCAN", "starting_structure": "a calculated one from the Open Quantum Materials Database"}, "values": {"filled_shells": {"Sc 3d": {"electrons_per_atom": 1.9, "centre_eV": -2.51, "lower_mark_eV": -5.4, "upper_mark_eV": -0.3}, "Ir 5d": {"electrons_per_atom": 8.2, "centre_eV": -2.54, "lower_mark_eV": -4.2, "upper_mark_eV": -1.3}, "Cu 3d": {"electrons_per_atom": 9.7, "centre_eV": -3.31, "lower_mark_eV": -4.0, "upper_mark_eV": -2.4}, "In 5s": {"electrons_per_atom": 1.2, "centre_eV": -6.7, "lower_mark_eV": -8.4, "upper_mark_eV": -2.2}, "In 5p": {"electrons_per_atom": 2.6, "centre_eV": -3.46, "lower_mark_eV": -5.9, "upper_mark_eV": -0.5}}, "states_at_the_fermi_level_per_eV_per_atom": 0.56, "mean_states_per_eV_per_atom_in_ranges_from_the_fermi_level": {"−1.5 to 0 eV": 0.44, "−0.3 to 0 eV": 0.55, "0 to 0.3 eV": 0.54, "0 to 1.5 eV": 0.38}, "shares_at_the_fermi_level_percent": {"Sc 3d": 29, "Ir 5d": 28, "In 5p": 23, "Cu 3d": 6, "In 5s": 3, "the rest": 11}, "states_at_the_fermi_level_per_eV_per_atom_of_its_element": {"Sc 3d": 0.64, "Ir 5d": 0.62, "Cu 3d": 0.14, "In 5s": 0.061, "In 5p": 0.5}}, "ground_state": {"method": "r²SCAN", "program": "our DFT code", "energy_above_hull_meV_per_atom": 88, "magnetic_order": "none"}, "notes_on_the_results": {"notes": ["Within 1.5 eV of the Fermi level the density of states, per eV and atom and averaged over about 0.1 eV, is highest (0.59) at the lower end of that range. Within 1.5 eV of the Fermi level it is lowest (0.13) at +1.15 eV."]}, "run_times": {"this_property": ["Our DFT code, r²SCAN single point with density of states (4 atoms, 10×10×10 k-mesh, 18×18×18 k-mesh for the density of states): 23 s on 4 vCPUs (AMD EPYC)."]}}